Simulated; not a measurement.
{"formula": "Tl2Cu2US4", "space_group": "C2/m", "property": "relaxed structure and formation energy", "method": {"name": "r²SCAN", "program": "dft", "known_error": "On compounds of Pa to Cm in our tests, with or without rVV10, it missed over 50 measured formation enthalpies by 0.07 to 0.08 eV per atom and 147 volumes by 2.2% on average. Its competing phases and elements may have used any of our builds. Put on one zero, their energies agreed within 0.13 meV per atom in nine of ten, but about one magnetic run in fifty ended in another state."}, "notes": ["A learned potential took the relaxation's first steps, and DFT finished it. No distortion of lower symmetry was looked for, except any that an order of spins or orbitals brings, so the crystal may be unstable against one.", "The values with spin–orbit coupling rest on a further run, with no atom moved and the spins started along c. All the others leave it out. With Pa to Cm we haven't tested the coupling's effect on the formation energy against measurement, and it can differ much between functionals and between programs.", "The hull is built from a list of measured and predicted phases of these elements, in the same method. Most of those were relaxed by a learned potential and then loosely by DFT, which in a few left the potential's cell as it was.", "In our tests the cohesive energies of 22 transition metals missed by 0.4 eV per atom on average, and a compound carries its elements' errors in proportion.", "In our tests the cohesive energies of Th to Cm missed by up to 1 eV per atom.", "Without spin–orbit coupling, which lowers free atoms of Tl, Pb, Bi and Po, the cohesive energy is too high.", "A label such as S1 counts that element's sites, in the structure's order.", "The formation energy is relative to hcp Tl, fcc Cu, α-U and orthorhombic S₈.", "Our list of phases has no other structure of this formula, so none was compared.", "A partly filled 5f shell has several states in r²SCAN, and a calculation can end in one that is up to 0.1 eV per atom above the lowest, with another gap and another ranking of the magnetic orders.", "The moments on uranium are the spins alone, without the orbital moment, which opposes the spin and is usually as large or larger. The real moments on uranium, and their order, may be quite different, or they may vanish.", "Uranium has no stable isotope, so this crystal is radioactive.", "Its two gaps alone don't show whether spin–orbit coupling has inverted the bands.", "With spin–orbit coupling a gap in r²SCAN is usually too narrow, unless the bands are inverted, so it needn't be nearer the real one than the gap without.", "r²SCAN can choose the wrong magnetic order, or give one to a crystal that really has none."], "caution": "Some of these results are doubtful; see the notes after them.", "values": {"formation_energy_eV_per_atom": -0.92, "energy_above_hull_meV_per_atom": 0, "cohesive_energy_eV_per_atom": 4.17, "band_gap_eV": 0.37, "gap_is_direct": false, "least_direct_gap_eV": 0.41, "density_g_per_cm3": 7.3, "volume_Å3_per_atom": 22.8, "magnetic_order": "ferromagnetic", "kind_of_order_is_decided_in_this_method": false, "net_moment_μB_per_formula_unit": 2.0, "formation_energy_with_spin_orbit_eV_per_atom": -0.885, "band_gap_with_spin_orbit_eV": 0.14, "dimensions_of_bonding": 3, "is_polar": false, "nearest_neighbours_Å": {"Cu–S": 2.31, "U–S": 2.7, "Tl–S": 3.2}, "neighbours": {"Tl": "7 S at 3.20 to 3.51 Å, 3 Cu (1 at 3.50 and 2 at 3.62 Å) and 1 Tl at 3.76 Å", "Cu": "4 S (1 at 2.31, 1 at 2.37 and 2 at 2.38 Å), 2 Cu at 2.73 Å, 2 U at 3.30 Å and 1 Tl at 3.50 Å [CuS₄ tetrahedron]", "U": "6 S (2 at 2.70 and 4 at 2.74 Å) and 4 Cu at 3.30 Å [US₆ octahedron]", "S1": "3 Cu (1 at 2.37 and 2 at 2.38 Å), 1 U at 2.70 Å and 3 Tl (2 at 3.20 and 1 at 3.49 Å)", "S2": "1 Cu at 2.31 Å, 2 U at 2.74 Å and 4 Tl (2 at 3.26 and 2 at 3.51 Å)"}, "shortest_distances_of_other_pairs_Å": {"U–U": 3.96}, "lowest_mixture_of_other_formulas": [{"formula": "Tl2Cu3US5", "space_group": "Cmcm", "share_of_atoms": 0.489, "formation_energy_eV_per_atom": -0.83, "structure_is_by_analogy": true}, {"formula": "TlCuUS3", "space_group": "Cmcm", "share_of_atoms": 0.267, "formation_energy_eV_per_atom": -1.187, "structure_is_from": "Alexandria"}, {"formula": "Tl4US4", "space_group": "C2/m", "share_of_atoms": 0.2, "formation_energy_eV_per_atom": -0.967, "structure_is_from": "Alexandria"}, {"formula": "Cu", "share_of_atoms": 0.044}], "energy_above_that_mixture_meV_per_atom": -4}, "structure": {"cell": {"a": 14.298, "b": 3.959, "c": 7.68, "beta": 109.27}, "sites": [["Tl", "4i", 0.1392, 0, 0.5731], ["Cu", "4i", 0.3176, 0, 0.0137], ["U", "2a", 0, 0, 0], ["S", "4i", 0.1983, 0, 0.1667], ["S", "4i", 0.4756, 0, 0.2275]], "relaxed_in": "r²SCAN", "before_relaxation": {"source": "a calculated one from the Alexandria database", "space_group": "C2/m", "cell": {"a": 14.294, "b": 3.939, "c": 7.759, "beta": 108.74}, "sites": [["Tl", "4i", 0.1395, 0, 0.5751], ["Cu", "4i", 0.3187, 0, 0.0139], ["U", "2a", 0, 0, 0], ["S", "4i", 0.1971, 0, 0.1671], ["S", "4i", 0.4767, 0, 0.2243]]}}, "notes_on_the_results": {"notes": ["Through its 7 S, Tl shares faces with 3 Tl and 1 U, edges with 4 Tl, 3 Cu and 1 U, and corners with 7 Cu and 6 U. Through its 4 S, Cu shares edges with 3 Tl, 2 Cu and 2 U, and corners with 7 Tl, 2 Cu (Cu–S–Cu 112°) and 1 U. Through its 6 S, U shares faces with 2 Tl, edges with 2 Tl, 4 Cu and 2 U, and corners with 12 Tl and 2 Cu.", "The relaxed crystal is itself among the listed phases, one from Alexandria.", "The magnetic order is undecided, since the lowest states are too close to rank with confidence.", "The gap depends on the order: in r²SCAN and on the same k-points, another state, with opposed spins and no net moment, has a gap that is 0.09 eV wider.", "The band gap is indirect, from the zone-boundary point k = (0, 0, 0.5) to a point near k = (1, 0.4, 0). Both edges of the gap belong to the majority spin. The least direct gap within one spin lies at the zone-boundary point k = (1, 0, −0.5). r²SCAN puts the filled 5f levels of uranium too high and the empty ones too low, so the real gap may be much wider than r²SCAN's. Here k is in the reciprocal axes of the conventional cell."]}, "run_times": {"relaxation_and_ground_state": ["The learned potential PET-OMat, first guess at the structure, which DFT may not use (9 atoms): 7 s on 4 vCPUs (Intel Xeon).", "r²SCAN single point, 3 runs (9 atoms): from 8 s (96 k-points, light settings) to 22 s (60 k-points, spin-polarised) on 4 vCPUs, summing to 48 s.", "r²SCAN single point, 8 runs (spin-polarised): from 11 s (18 atoms, 48 k-points, light settings) to 1.9 min (36 atoms, 48 k-points, light settings) on 16 vCPUs, summing to 5.4 min.", "r²SCAN relaxation, 4 runs (spin-polarised): from 78 s (9 atoms, 240 k-points, 2 steps) to 4.7 min (9 atoms, 200 k-points, 10 steps) on 16 vCPUs, summing to 11 min.", "r²SCAN single point with band energies, 3 runs (9 atoms, 240 k-points, spin-polarised): from 21 s (bands at 11 k-points) to 33 s (bands at 180 k-points) on 16 vCPUs (Intel Xeon), summing to 85 s.", "r²SCAN single point with band energies (9 atoms, 60 k-points, bands at 18 k-points, spin-polarised): 57 s on 4 vCPUs (Intel Xeon).", "r²SCAN+SOC single point with band energies, 2 runs (9 atoms, 60 k-points): 38 s (with a search for the band edges over many further k-points) and 43 s (bands at 18 k-points) on 16 vCPUs (Intel Xeon).", "Together these used 5.3 vCPU-hours."]}}